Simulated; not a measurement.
{"formula": "AgMg2GaTe4", "space_group": "I-42m", "property": "large polarons", "method": {"name": "r²SCAN+rVV10, by Fröhlich's model and Feynman's solution of it, from the band masses, the Born charges and the vibrations at Γ, with the response to a field in r²SCAN", "program": "dft", "known_error": "In our tests on six simple semiconductors and halides, the electrons' coupling lay within 20% of the value that follows from measurements in five (listed by Devreese, arXiv:cond-mat/0004497) and was half of it in CuCl (whose measured phonon we took from memory), and holes, edges of d or f bands and compounds of Pb, Bi or Po weren't tested."}, "notes": ["Spin–orbit coupling is left out. Where an edge is made of the levels of Te, other than s levels, it can change that carrier's mass severalfold, and the other values change with the mass.", "Masses are in electron masses, at the polar phonons' energy from each band edge, and α is the Fröhlich coupling. The model leaves out short-range forces, which can trap a carrier whatever its α.", "Here k is in the reciprocal vectors of the cell that is given.", "The remaining notes are on the crystal's structure and ground state.", "r²SCAN+rVV10 puts Cu's and Ag's filled d levels too high, so such a compound's gap is typically 0.6 to 1.1 eV too narrow, and can close.", "With spin–orbit coupling a gap in r²SCAN+rVV10 is usually too narrow, so it needn't be nearer the real one than the gap without."], "caution": "Some of these results are doubtful; see the notes after them.", "structure": {"cell": {"a": 6.403, "c": 12.398}, "sites": [["Ag", "2a", 0, 0, 0], ["Mg", "4d", 0, 0.5, 0.25], ["Ga", "2b", 0, 0, 0.5], ["Te", "8i", 0.2383, 0.2383, 0.3792]], "relaxed_in": "r²SCAN+rVV10", "starting_structure": "a calculated one from the Alexandria database"}, "values": {"electron_frohlich_coupling": null, "electron_polaron_binding_meV": null, "electron_polaron_mass_m_e": null, "hole_frohlich_coupling": 0.583, "hole_polaron_binding_meV": 17, "hole_polaron_mass_m_e": 0.69, "mean_longitudinal_polar_phonon_meV": 29}, "ground_state": {"method": "r²SCAN+rVV10", "program": "dft", "energy_above_hull_meV_per_atom": 15, "magnetic_order": "none"}, "notes_on_the_results": {"notes": ["ε∞ is 6.75 and ε₀ is 8.89, and 1/ε∞ − 1/ε₀, as a mean over directions, is 0.0356. The longitudinal polar modes that screen most lie between 15 and 35 meV.", "Electrons, at Γ: the conductivity mass is 0.17, and α uses ⟨√m⟩² = 0.17. Summed over the polar modes, α is 0.32, and with a mean phonon of 29 meV the length √(ħ/2mω) is 27.9 Å. The polaron is bound by 9.4 meV, and its mass is 0.18. None of these numbers for the electrons counts as a value, since in r²SCAN+rVV10 another valley at the zone-boundary point k = (0.5, 0.5, 0), or a flat stretch of the band, lies within 0.05 eV of their edge, and the model leaves that out.", "Holes, at Γ: the conductivity mass is 0.62, and α uses ⟨√m⟩² = 0.57. Summed over the polar modes, α is 0.58, and with a mean phonon of 29 meV the length √(ħ/2mω) is 15.1 Å. The polaron is bound by 17.1 meV, and its mass is 0.69. With the band's anisotropy, the coupling adds to the polaron's mass, to first order, as α = 0.66 would in a round band. By direction and band, the masses run from about 0.18 to 0.84 or more, so one mass stands for them only roughly.", "Each band within 0.12 eV of an edge is calculated out to 0.4 Å⁻¹ from it, and interpolated smoothly between the calculated directions. The conductivity mass is from the carriers' mean squared speed in those bands, by Boltzmann's weights. Their kT is set to two fifths of the phonons' energy, so that a parabolic band's current would be carried at that energy.", "For the coupling and the range of masses, a band is taken as a parabola in each direction, which understates α and the polaron's mass where it flattens further out. Where it doesn't reach the phonons' energy, the parabola is fitted where it comes nearest to that, and is rough. In the coupling, a split-off band counts by its Boltzmann factor at 300 K, or is left out if it's over 0.04 eV away and flat in some direction. A polaron's mass is the conductivity mass times the factor that Feynman's whole solution gives for the ellipsoid that best fits its band."]}, "run_times": {"this_property": ["r²SCAN+rVV10 finite-difference Γ-point phonons with their ground state (8 atoms, 75 k-points): 54 s on 16 vCPUs (AMD EPYC).", "r²SCAN DFPT permittivity and Born charges with their ground state (8 atoms, 75 k-points, 7×7×7 k-mesh for the density and further k-points of its own for the field's response): 56 s on 16 vCPUs (AMD EPYC).", "r²SCAN+rVV10 single point with band energies, 4 runs (8 atoms, 36 k-points): from 7 s (bands at 11 k-points) to 15 s (bands at 49 k-points) on 4 vCPUs (AMD EPYC), summing to 41 s.", "Together these used 32 vCPU-minutes."]}}